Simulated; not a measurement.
{"formula": "Y3Ir2Ge4", "space_group": "C2/m", "property": "Mössbauer parameters", "of": {"nucleus": "193Ir"}, "method": {"name": "r²SCAN", "program": "dft", "known_error": "These runs use's own PAW data, which differ from the ground state's."}, "notes": ["Spin–orbit coupling is left out, which can move the gradients at and beside Ir. In our tests it moved some heavy elements' by next to nothing, and Bi's in Bi₂Se₃ by over half."], "values": {"sites": {"Ir": {"isomer_shift_mm_per_s": -0.29, "quadrupole_splitting_mm_per_s": 2.17, "Vzz_1e21_V_per_m2": 13.4, "asymmetry": 0.55, "Vzz_axis": "at 81° to its shortest bond (to Ge)"}}}, "structure": {"cell": {"a": 10.796, "b": 4.275, "c": 8.161, "beta": 109.05}, "sites": [["Y", "2a", 0, 0, 0], ["Y", "4i", 0.3763, 0, 0.3019], ["Ir", "4i", 0.3119, 0, 0.6332], ["Ge", "4i", 0.089, 0, 0.3983], ["Ge", "4i", 0.2906, 0, 0.9252]], "relaxed_in": "r²SCAN", "starting_structure": "a guess, made by putting other elements into a known structure and scaling its cell"}, "ground_state": {"method": "r²SCAN", "program": "dft", "energy_above_hull_meV_per_atom": 45, "magnetic_order": "none"}, "notes_on_the_results": {"notes": ["The parameters are for atoms at rest. Velocities are for the γ ray of 73 keV. The splitting has the sign of eQVzz, for the ground level's tabulated quadrupole moment Q of +751 mb (Stone, IAEA, INDC(NDS)-0833, 2021).", "By Löwdin's projections in the DFT code, Ir's d orbitals hold 8.09 electrons, and dxy + dx²−y² − (dxz + dyz)/2 − dz² is +0.06, with z along the axis of Vzz. These counts move charge from anions to cations, so they compare only between sites with like neighbours, and to about 0.03 electron. A positive imbalance makes Vzz more positive, but uneven p orbitals, which aren't counted, often outweigh it.", "The isomer shift is against Ir metal, from the density at the nucleus by a straight line that is fitted to the measured shifts of 7 sites. So few sites make the known error itself unsure, and five of them are complex ions, which we calculated in salts of our own choice."]}, "run_times": {"this_property": ["r²SCAN single point with electric field gradients (9 atoms, 2,304 k-points): 87 s on 16 vCPUs (Intel Xeon).", "r²SCAN single point with electric field gradients on a coarser k-mesh as a check (9 atoms, 1,152 k-points): 2.0 min on 4 vCPUs (Intel Xeon).", "r²SCAN single point (9 atoms, 480 k-points): 13 s on 16 vCPUs (AMD EPYC).", "Together these used 35 vCPU-minutes."]}}